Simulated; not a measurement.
{"material": "A free film of tetragonal (P4₂/nmc) ZrO2 with (112) faces, 8 layers of cations thick, at its crystal's own lattice, with 3 × (NH3 taken up) on each face of the cell", "series": ["A free film of tetragonal (P4₂/nmc) ZrO2 with (112) faces, 8 layers of cations thick, at its crystal's own lattice, with both faces ended alike. What changes is the ending.", "A free film of a compound in the phase tetragonal (P4₂/nmc) with (112) faces, 8 layers of cations thick, at its crystal's own lattice, with 3 × (NH3 taken up) on each face of the cell. What changes is the compound.", "A free film of ZrO2 with faces that come from the fluorite cube's {110}, 8 layers of cations thick, at its crystal's own lattice, with 3 × (NH3 taken up) on each face of the cell. What changes is the phase and its face.", "A free film of tetragonal (P4₂/nmc) ZrO2 with (112) faces, 8 layers of cations thick, at its crystal's own lattice, with n × (NH3 taken up) on each face of the cell. What changes is the number n."], "method": "Plane-wave PAW DFT in VASP 6.6.1, with static nuclei and a 600 eV cutoff, on a neutral periodic film of Zr16O32H18N6 with 14 Å of vacuum and a dipole correction. It was cut from the crystal's r²SCAN+rVV10 structure (indexed on a cell of 3.595, 3.595 and 5.204 Å at 90.0°, 90.0° and 90.0°), with a face of 5.084 × 7.275 Å at 90.0°. Energies are on a 2×1 k-mesh that is shifted off Γ. Levels are on a 2×2 one with Γ, which can miss a band's edge, and so are HSE06's energies, as differences from r²SCAN+rVV10's. One-shot HSE06 is HSE06's energy and levels on r²SCAN+rVV10's orbitals, without self-consistency. There is no vibrational energy, substrate or electrode. The learned potential PET-MAD, with an electrostatic term of ours, relaxed 818 arrangements of a face on 1 cut of the crystal, with the inside held, and then 48 whole films. It also relaxed 5 starts made from the forms that like films take at another thickness or strain, in a smaller cell or in a like compound. With steps from PET-MAD, r²SCAN+rVV10 relaxed 7 structures, and this is the lowest that keeps the phase. The others ended +0.11, +0.21, +0.40, +0.48, +0.48 and -0.87 eV from it. No larger cell was searched, and no other phase unless this film or a like one fell into it. Every atom was free, with no symmetry. The other functionals' values are single points on that structure and on its crystal's. By our own marks, a film keeps its phase if at most a twentieth of its middle layers' bonds break, as few are new, and as vectors they lie within 0.3 Å of the crystal's on average, and keep 40% of the differences between their lengths. A bond that moves by over 1.2 Å counts as broken.", "known_errors": ["r²SCAN+rVV10's adsorption energies of water, with no vibrations, against 10 heats measured on oxides' powders: 39% off on average (our mark is 25%), and 10 are too large in size; the changes between them are 59% off (mark 50%), and 26 of 33 go the right way. This missed our marks.", "r²SCAN+rVV10's adsorption energies of water and ammonia, with no vibrations, against 6 from thermal desorption off single faces of TiO2 and MgO: 24% off on average (our mark is 25%), and 5 are too large in size; the changes between them are 40% off (mark 50%), and 6 of 6 go the right way. This met our marks.", "r²SCAN+rVV10's surface energies with water, against 7 measured on powders: 62% off on average (our mark is 25%), and 0 are too large in size; the changes between them are 92% off (mark 50%), and 13 of 17 go the right way. This missed our marks.", "The crystals' ionisation energies in HSE06, one-shot or self-consistent, against 9 from photoemission on oxides and GaN: 7% off on average (our mark is 10%), and 3 are too large in size; the changes between them are 71% off (mark 50%), and 24 of 27 go the right way. This missed our marks.", "A search with twice the effort, from another seed, found a lower form, by over 0.02 J/m², in 3 of 34 films with an ending or moved ions that keep their phase. The largest gain was 0.09 J/m², or 8% of their mean surface energy.", "The records give the forms so found, but a film with no such start may have missed as much.", "With hydrogen on the faces, the levels depend on which of several nearly tied arrangements is lowest. In 33 of our first 94 watered films with several forms, those within 0.1 eV of each other differed by over 0.5 eV in the vacuum's step, and by up to 1.9 eV, or 30% of an ionisation energy.", "In PBEsol, Quantum ESPRESSO's energies for each area differ from VASP's by 1.1% on average, in 82 of our bare films.", "On average over the 319 of our bare ZrO2 films that had both, one-shot HSE06 differs from self-consistent HSE06 by 0.2% in the energy for each area, +0.05 eV (+0.6%) in the ionisation energy and +0.12 eV (+2.4%) in the gap."], "doubts": ["Some of these results are doubtful; see the notes after them."], "thickness_at_the_crystal's_density_nm": 1.45, "r²SCAN+rVV10_phase": "Of the 96 bonds that its middle has as cut, it has broken 0, and it has made 0 new. As vectors they lie 0.10 Å from the crystal's, and have 95% of the differences between their lengths. The coordination there is 6.7. So it keeps its phase. It is only metastable, as another film that was found lies 0.87 eV a cell (55 meV per cation) lower in r²SCAN+rVV10, at the same lattice. Of the 96 bonds that that one's middle has as cut, it has broken 12, and it has made 0 new. As vectors they lie 0.53 Å from the crystal's, and have 121% of the differences between their lengths. The coordination there is 6.8. So it has left its phase, as it was cut. Of the compound's crystals that we calculated, each turned and strained to fit, the nearest to its middle is polar orthorhombic (Pca2₁), with the atoms a root-mean-square 0.06 Å off, and the next is non-polar orthorhombic (Pbcn), at 0.37 Å.", "energies": {"about": "The film's energy over that of its crystal and the gases, for the area of its two faces, so it's their mean. The cell takes up 6 NH3, as free molecules at 0 K.", "surface_energy_J_per_m2": {"r²SCAN+rVV10": 0.419, "r²SCAN": 0.379, "PBEsol": 0.296, "LDA": 0.097, "one-shot HSE06": 0.425, "spread_as_percent_of_the_main_value": 78}, "the_compound's_usual_phase": "monoclinic (P2₁/c)", "the_film's_energy_over_that_phase's_crystal_and_the_gases_meV_per_cation": {"r²SCAN+rVV10": 181.8, "r²SCAN": 189.2, "PBEsol": 164.1, "LDA": 82.6, "one-shot HSE06": 219.2}, "its_own_crystal's_part_of_that_meV_per_cation": {"r²SCAN+rVV10": 60.9, "r²SCAN": 79.8, "PBEsol": 78.7, "LDA": 54.7, "one-shot HSE06": 96.6}, "coverage": "8.11 × (NH3 taken up) per nm²", "energy_of_the_change_from_the_bare_film_eV": {"for": "each (NH3 taken up)", "r²SCAN+rVV10": -1.146, "r²SCAN": -0.982, "PBEsol": -0.976, "LDA": -1.339, "one-shot HSE06": -0.853, "methods_agree_on_the_sign": "yes"}}, "r²SCAN+rVV10_stress": {"about": "The film's stress beyond its crystal's, as the mean of its two faces. It's positive where a face would shrink, and x is along the cell's first axis.", "surface_stress_N_per_m": {"xx": -1.73, "yy": 2.93, "xy": 0.11}}, "levels_eV": {"the_top's_vacuum_over_the_bottom's": {"r²SCAN+rVV10": 0.0, "r²SCAN": 0.0, "PBEsol": 0.0, "LDA": 0.0}, "about_the_edges": "Against the vacuum beside each face. The film's own edges are its last filled and first empty levels, wherever in the film they lie. The crystal's edges are those of the bulk, placed by the mean potential at the middle layers' cations, so they leave out surface states and confinement.", "the_film's_own_edges": {"r²SCAN+rVV10": {"top": {"ionisation_energy": 4.94, "electron_affinity": 0.86}, "bottom": {"ionisation_energy": 4.94, "electron_affinity": 0.86}, "gap": 4.08}, "one-shot HSE06": {"top": {"ionisation_energy": 5.61, "electron_affinity": 0.68}, "bottom": {"ionisation_energy": 5.61, "electron_affinity": 0.67}, "gap": 4.94}}, "the_crystal's_edges": {"r²SCAN+rVV10": {"top": {"ionisation_energy": 5.51, "electron_affinity": 0.93}, "bottom": {"ionisation_energy": 5.51, "electron_affinity": 0.92}, "gap": 4.58}, "one-shot HSE06": {"top": {"ionisation_energy": 6.23, "electron_affinity": 0.43}, "bottom": {"ionisation_energy": 6.23, "electron_affinity": 0.43}, "gap": 5.8}}, "change_in_the_crystal's_ionisation_energy_from_the_bare_film_as_the_faces'_mean": {"r²SCAN+rVV10": -1.58, "one-shot HSE06": -1.59, "methods_agree_on_the_sign": "yes"}, "a_triplet's_energy_over_this_state_in_r²SCAN+rVV10": "about 4.5. "}, "r²SCAN+rVV10_structure": {"about": "Coordinations are Hoppe's effective ones, with their weighted bond lengths. An anion's charge is Bader's, with its hydrogens'. A face's anions are those down to 1.2 Å under its outer layer of cations.", "space_group_within_0.05_A": "P-1", "its_cut_leaves_two_like_faces": true, "the_crystal": {"coordination": 6.7, "bond_A": 2.156, "bader_charge_e": 2.69, "anions": ["8 O on 4 cations at 2.23 Å, -1.34 e"]}, "layers_of_cations_from_the_top": {"coordination": [6.2, 6.6, 6.8, 6.6, 6.6, 6.8, 6.6, 6.2], "bond_A": [2.14, 2.154, 2.164, 2.153, 2.153, 2.165, 2.154, 2.14], "bader_charge_e": [2.65, 2.68, 2.69, 2.69, 2.69, 2.69, 2.68, 2.65]}, "spacings_between_them_A": [1.608, 1.928, 1.776, 1.847, 1.776, 1.927, 1.608], "their_changes_from_the_crystal's_percent": [-11.6, 6.0, -2.3, 1.6, -2.3, 6.0, -11.6], "each_face's_anions_and_any_foreign_ones_inside": {"top": ["1 NH2 on 1 cation at 2.15 Å, -0.65 e", "1 NH3 on 0 cations, -0.02 e", "1 NH3 on 1 cation at 2.35 Å, +0.04 e", "3 O on 3 cations at 2.13 Å, -1.32 e", "1 OH on 2 cations at 2.29 Å, -0.73 e"], "bottom": ["1 NH2 on 1 cation at 2.15 Å, -0.65 e", "1 NH3 on 0 cations, -0.02 e", "1 NH3 on 1 cation at 2.35 Å, +0.04 e", "3 O on 3 cations at 2.13 Å, -1.32 e", "1 OH on 2 cations at 2.29 Å, -0.73 e"]}, "cell_A": [[5.084, 0.0, 0.0], [0.0, 7.275, 0.0], [0.0, 0.0, 33.7]], "fractional_positions": {"H": "0.4653 0.5821 0.7918; 0.1006 0.7936 0.7707; 0.9076 0.3424 0.7651; 0.8345 0.9182 0.7647; 0.7215 0.6219 0.7643; 0.2355 0.3366 0.7640; 0.0645 0.1474 0.7536; 0.4566 0.5547 0.7432; 0.5687 0.1496 0.7167; 0.9290 0.7360 0.2833; 0.0418 0.3316 0.2568; 0.4338 0.7387 0.2465; 0.2627 0.5498 0.2359; 0.7766 0.2649 0.2358; 0.6640 0.9683 0.2352; 0.5906 0.5439 0.2348; 0.3975 0.0926 0.2294; 0.0326 0.3048 0.2082", "N": "0.5680 0.5326 0.7683; 0.0685 0.2882 0.7510; 0.9829 0.8538 0.7501; 0.5153 0.0317 0.2498; 0.4296 0.5978 0.2489; 0.9302 0.3542 0.2318", "O": "0.7023 0.1398 0.6967; 0.2550 0.5870 0.6936; 0.7694 0.5673 0.6845; 0.2048 0.0720 0.6801; 0.7528 0.8628 0.6426; 0.2733 0.3559 0.6358; 0.7716 0.3023 0.6310; 0.2565 0.8016 0.6305; 0.7342 0.6046 0.5871; 0.2366 0.0933 0.5867; 0.7372 0.0481 0.5762; 0.2246 0.5574 0.5728; 0.7414 0.3449 0.5326; 0.2466 0.8479 0.5320; 0.2433 0.2920 0.5220; 0.7492 0.7946 0.5218; 0.7487 0.0896 0.4781; 0.2550 0.5921 0.4779; 0.2514 0.0363 0.4679; 0.7569 0.5392 0.4674; 0.2734 0.3268 0.4271; 0.7613 0.8360 0.4237; 0.2620 0.7909 0.4133; 0.7638 0.2799 0.4128; 0.2415 0.0827 0.3694; 0.7266 0.5821 0.3690; 0.2249 0.5287 0.3642; 0.7452 0.0218 0.3574; 0.2931 0.8125 0.3198; 0.7288 0.3173 0.3155; 0.2434 0.2977 0.3063; 0.7954 0.7456 0.3033", "Zr": "0.0213 0.8128 0.6873; 0.0169 0.3414 0.6827; 0.5156 0.5838 0.6388; 0.4908 0.0813 0.6358; 0.9985 0.8256 0.5808; 0.0011 0.3240 0.5794; 0.4960 0.5719 0.5279; 0.4984 0.0695 0.5269; 0.9999 0.8145 0.4731; 0.0023 0.3121 0.4721; 0.4973 0.5600 0.4205; 0.4998 0.0585 0.4192; 0.0074 0.8030 0.3642; 0.9827 0.3006 0.3612; 0.4812 0.5434 0.3172; 0.4771 0.0717 0.3127"}}, "notes_on_the_results": {"doubts": ["Any faces with which it leaves its phase are passed over, so its faces needn't be those that it has at other thicknesses.", "The bare film that its change counts from is only metastable, 0.11 J/m² over one that has left the phase, in r²SCAN+rVV10.", "No barrier towards the lower film was calculated, so this one may only rest on a shoulder on the way there.", "Some of its molecules are on no cation, and can turn at little cost, so its levels and the vacuum's step are those of just one of many nearly tied arrangements."]}, "run_times": ["a crystal's r²SCAN+rVV10 relaxation in VASP, with steps from PET-MAD, 10 runs (12 to 24 atoms): 274 to 1,537 s each on 16 vCPUs (AMD EPYC, Intel Xeon).", "a search of the faces with the learned potential PET-MAD, 5 runs (48 to 72 atoms): 255 to 1,202 s each on 16 vCPUs (AMD EPYC, Intel Xeon).", "a film's r²SCAN+rVV10 relaxation in VASP, with steps from PET-MAD, 11 runs (48 to 72 atoms): 267 to 1,064 s each on 16 vCPUs (AMD EPYC, Intel Xeon).", "relaxations with the learned potential PET-MAD, 4 runs (48 to 72 atoms): 74 to 147 s each on 8 vCPUs (AMD EPYC, Intel Xeon).", "a film's single points in VASP, in r²SCAN+rVV10, r²SCAN, PBEsol and the LDA, with Bader's charges by critic2, 2 runs (48 to 72 atoms): 713 to 1,259 s each on 16 vCPUs (AMD EPYC).", "a film's r²SCAN+rVV10 single point in VASP, as a triplet (72 atoms): 2,928 s on 16 vCPUs (AMD EPYC).", "a film's one-shot HSE06 single point in VASP, after one in r²SCAN+rVV10, 2 runs (48 to 72 atoms): 776 to 1,163 s each on 16 vCPUs (AMD EPYC).", "a crystal's single points in VASP, in r²SCAN+rVV10, r²SCAN, PBEsol and the LDA, with Bader's charges by critic2 (12 atoms): 152 s on 8 vCPUs (Intel Xeon).", "a crystal's one-shot HSE06 single point in VASP, after one in r²SCAN+rVV10, 3 runs (12 atoms): 183 to 213 s each on 8 vCPUs (AMD EPYC).", "a crystal's single points in VASP, in r²SCAN+rVV10, r²SCAN, PBEsol and the LDA, with Bader's charges by critic2, 2 runs (12 atoms): 155 to 179 s each on 16 vCPUs (AMD EPYC).", "a film's HSE06 single point in VASP, after one in r²SCAN+rVV10 (48 atoms): 4,125 s on 32 vCPUs (Intel Xeon).", "a crystal's HSE06 single point in VASP, after one in r²SCAN+rVV10 (12 atoms): 835 s on 32 vCPUs (AMD EPYC).", "a molecule's r²SCAN+rVV10 relaxation in VASP, and its single points in the other functionals (4 atoms): 344 s on 16 vCPUs (Intel Xeon).", "a crystal's r²SCAN+rVV10 relaxation in VASP, with steps from PET-MAD, 2 runs (12 atoms): 330 to 446 s each on 8 vCPUs (Intel Xeon)."]}